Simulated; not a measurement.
{"formula": "NiPdNbTe3", "space_group": "P2_1/m", "property": "Bader charges", "method": {"name": "r²SCAN+rVV10, with Bader's analysis of the density", "program": "our DFT code", "known_error": "In our tests on over 100 crystals, our DFT code's and VASP's mean charges of an element differed by 0.01 e in the median, and by about 0.3 e at most, in perchlorates, where our DFT code's match a calculation with all the electrons."}, "notes": ["Sites are numbered by element in the order of the structure's list, and are given only where an element's atoms differ by 0.05 e or more.", "A Bader charge is not an oxidation state: in a salt it's usually smaller, and in an alloy it also counts how the atoms share the space.", "Our own script averages the atoms' charges, and gives any maximum of the density on a bond between two like atoms of a non-metal or metalloid to those atoms.", "Electrons between the atoms, as in an electride, count as an atom's unless the density has a maximum there.", "The values leave out spin–orbit coupling."], "structure": {"cell": {"a": 7.667, "b": 3.719, "c": 10.39, "beta": 106.19}, "sites": [["Ni", "2e", 0.0923, 0.25, 0.0886], ["Pd", "2e", 0.5567, 0.25, 0.4249], ["Nb", "2e", 0.7228, 0.25, 0.7069], ["Te", "2e", 0.0813, 0.25, 0.8415], ["Te", "2e", 0.191, 0.25, 0.4784], ["Te", "2e", 0.4369, 0.25, 0.1572]], "relaxed_in": "r²SCAN+rVV10", "starting_structure": "a calculated one from the Open Quantum Materials Database"}, "values": {"mean_charges_e": {"Ni": -0.05, "Pd": -0.39, "Nb": 1.31, "Te": -0.29}, "charges_of_unlike_sites_e": {"Te1": -0.24, "Te2": -0.26, "Te3": -0.37}, "mean_basin_volumes_Å3": {"Ni": 13.6, "Pd": 18.2, "Nb": 14.5, "Te": 32.0}}, "ground_state": {"method": "r²SCAN+rVV10", "program": "our DFT code", "energy_above_hull_meV_per_atom": 30, "magnetic_order": "none"}, "notes_on_the_results": {"notes": ["The remaining notes are on the crystal's structure and ground state.", "The crystal lies 30 meV per atom above another structure of this formula, one from OQMD in space group P2_1/m too but with its atoms arranged differently."]}, "run_times": {"this_property": ["Our DFT code, r²SCAN+rVV10 single point with Bader charges (12 atoms, 320 k-points): 35 s on 16 vCPUs (Intel Xeon)."]}}